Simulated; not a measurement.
{"formula": "Cs2Ca3Br8", "space_group": "C2/m", "property": "band gap", "method": {"name": "HSE06, without phonons or spin–orbit coupling, but for the values that name the coupling", "program": "dft"}, "notes": ["Coordinates of k are in the reciprocal axes of the conventional cell."], "structure": {"cell": {"a": 17.168, "b": 8.579, "c": 7.423, "beta": 107.55}, "sites": [["Cs", "4i", 0.2636, 0, 0.8295], ["Ca", "2a", 0, 0, 0], ["Ca", "4h", 0, 0.2588, 0.5], ["Br", "4i", 0.0957, 0, 0.3993], ["Br", "4i", 0.3913, 0, 0.5377], ["Br", "8j", 0.0964, 0.2321, 0.8904]], "relaxed_in": "r²SCAN+rVV10", "starting_structure": "a calculated one from the Alexandria database"}, "values": {"band_gap_eV": 5.68, "gap_type": "indirect", "valence_top_at": "zone-boundary point k = (0.5, 0.5, −0.5)", "conduction_bottom_at": "Γ", "least_direct_gap_eV": 5.76, "least_direct_gap_at": "Γ", "band_gap_with_spin_orbit_eV": 5.62}, "ground_state": {"method": "r²SCAN+rVV10", "program": "dft", "energy_above_hull_meV_per_atom": 43, "band_gap_eV": 5.04, "magnetic_order": "none"}, "notes_on_the_results": {"notes": ["The gap with spin–orbit coupling is HSE06's, less the 0.06 eV that the coupling takes from the gap in r²SCAN on this structure.", "In r²SCAN the coupling makes the gap direct."], "on_the_method": {"known_error": "In our tests on ten ionic halides to which it gave 4 to 6 eV, HSE06 was 1.1 to 2.6 eV narrower than the measured band gap."}}, "run_times": {"this_property": ["HSE06 single point with band energies (13 atoms, 12 k-points, bands at 6 k-points): 16 s on 16 vCPUs (AMD EPYC).", "r²SCAN single point, 2 runs (13 atoms): 7 s (24 k-points) and 12 s (80 k-points) on 4 vCPUs (AMD EPYC).", "r²SCAN single point with band energies, 2 runs (13 atoms, 24 k-points): 8 s (bands at 27 k-points) and 11 s (bands at 65 k-points) on 16 vCPUs (AMD EPYC).", "r²SCAN+SOC single point with band energies (13 atoms, 24 k-points, with a search for the band edges over many further k-points): 43 s on 16 vCPUs (Intel Xeon).", "Together these used 22 vCPU-minutes.", "Of these, the runs added for a study of the band edges with spin–orbit coupling (methods run: r²SCAN, r²SCAN+SOC) used 18 vCPU-minutes.", "A calculation may also rest on runs that weren't added for it."]}}